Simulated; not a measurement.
{"formula": "HfSnS3", "space_group": "P2_1/m", "property": "Bader charges", "method": {"name": "r²SCAN+rVV10, with Bader's analysis of the density", "program": "our DFT code", "known_error": "In our tests on over 100 crystals, our DFT code's and VASP's mean charges of an element differed by 0.01 e in the median, and by about 0.3 e at most, in perchlorates, where our DFT code's match a calculation with all the electrons."}, "notes": ["Sites are numbered by element in the order of the structure's list, and are given only where an element's atoms differ by 0.05 e or more.", "A Bader charge is not an oxidation state: in a salt it's usually smaller, and in an alloy it also counts how the atoms share the space.", "Our own script averages the atoms' charges, and gives any maximum of the density on a bond between two like atoms of a non-metal or metalloid to those atoms.", "The values leave out spin–orbit coupling."], "caution": "The crystal's structure or ground state is in some doubt; see the notes after the results.", "values": {"mean_charges_e": {"Hf": 2.22, "Sn": 1.09, "S": -1.1}, "charges_of_unlike_sites_e": {"S1": -1.08, "S2": -1.0, "S3": -1.23}, "mean_basin_volumes_Å3": {"Hf": 12.5, "Sn": 22.7, "S": 28.1}}, "structure": {"cell": {"a": 7.239, "b": 3.683, "c": 8.962, "beta": 93.09}, "sites": [["Hf", "2e", 0.0635, 0.25, 0.1899], ["Sn", "2e", 0.4599, 0.25, 0.7999], ["S", "2e", 0.0878, 0.25, 0.6747], ["S", "2e", 0.3679, 0.25, 0.3433], ["S", "2e", 0.801, 0.25, 0.9792]], "relaxed_in": "r²SCAN+rVV10", "starting_structure": "a calculated one from the Alexandria database"}, "ground_state": {"method": "r²SCAN+rVV10", "program": "our DFT code", "energy_above_hull_meV_per_atom": 92, "magnetic_order": "none"}, "notes_on_the_results": {"notes": ["The remaining notes are on the crystal's structure and ground state.", "The crystal lies 92 meV per atom above another structure of this formula, a measured one (COD 2020347) in space group Pnma.", "At its size, the gap in r²SCAN+rVV10 is typically 20 to 40% too narrow, by our tests, and can be under half the real one."]}, "run_times": {"this_property": ["Our DFT code, r²SCAN+rVV10 single point with Bader charges (10 atoms, 150 k-points): 32 s on 4 vCPUs (AMD EPYC)."]}}